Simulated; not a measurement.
{"formula": "CaNi6Sb4", "space_group": "P-6m2", "property": "electric field gradients and quadrupole couplings", "method": {"name": "r²SCAN", "program": "our DFT code", "known_error": "In our tests on 74 crystals, 83 quadrupole couplings of various elements lay typically 10% from the measured ones, and within 25% four times in five, though small ones can be far off."}, "notes": ["The gradients are for atoms at rest. Vzz is the tensor's principal value of largest size. A coupling is the size of eQVzz/h, for the isotope's tabulated quadrupole moment Q (Stone, IAEA, INDC(NDS)-0833, 2021). A site's number counts its element's sites in the structure's order.", "Spin–orbit coupling is left out, which can move the gradients at and beside Sb. In our tests it moved some heavy elements' by next to nothing, and Bi's in Bi₂Se₃ by over half."], "caution": "Some of these results are doubtful; see the notes after them.", "structure": {"cell": {"a": 7.216, "c": 4.01}, "sites": [["Ca", "1a", 0, 0, 0], ["Ni", "3j", 0.5434, 0.4566, 0], ["Ni", "3k", 0.2091, 0.7909, 0.5], ["Sb", "1c", "1/3", "2/3", 0], ["Sb", "3k", 0.8138, 0.1862, 0.5]], "relaxed_in": "r²SCAN", "starting_structure": "a calculated one from the Alexandria database"}, "values": {"sites": {"Ca": {"Vzz_1e21_V_per_m2": -1.29, "asymmetry": 0.0, "isotope": "43Ca", "quadrupole_coupling_size_MHz": 1.27, "highest_NQR_line_MHz": 0.273}, "Ni1": {"Vzz_1e21_V_per_m2": 4.0, "asymmetry": 0.58, "isotope": "61Ni", "quadrupole_coupling_size_MHz": 15.7, "highest_NQR_line_MHz": 8.25}, "Ni2": {"Vzz_1e21_V_per_m2": 1.23, "asymmetry": 0.74, "isotope": "61Ni", "quadrupole_coupling_size_MHz": 4.83, "highest_NQR_line_MHz": 2.63}, "Sb1": {"Vzz_1e21_V_per_m2": -7.11, "asymmetry": 0.0, "Vzz_axis": "along c", "isotope": "121Sb", "quadrupole_coupling_size_MHz": 93.4, "highest_NQR_line_MHz": 28.0}, "Sb2": {"Vzz_1e21_V_per_m2": 10.5, "asymmetry": 0.41, "Vzz_axis": "at right angles to c", "isotope": "121Sb", "quadrupole_coupling_size_MHz": 138, "highest_NQR_line_MHz": 40.2}}}, "ground_state": {"method": "r²SCAN", "program": "our DFT code", "energy_above_hull_meV_per_atom": 92, "magnetic_order": "none"}, "notes_on_the_results": {"notes": ["By Löwdin's projections, Sb1's p orbital along the axis of Vzz holds 1.31 electrons, and the two across it 1.28 each on average; Sb2's p orbital along the axis of Vzz holds 1.14 electrons, and the two across it 1.27 each on average. These counts move charge from anions to cations, so they compare only between sites with like neighbours, and to about 0.03 electron. In our tests an imbalance of under 0.2 electron followed the gradient poorly.", "The gradient at Ni1 and Ni2 is less sure than the known error says. In our repeats of gradients over 0.3 × 10²¹ V/m² that passed our other checks, our DFT code's and VASP's sizes differed by over a quarter at 17 of 48 sites of Ni and 12 of 44 of Ir, against 4% of all others.", "At Ca, Ni1 and Ni2, a coarser mesh of k-points may change the gradient by up to a quarter, or by 0.04 × 10²¹ V/m² where it is small."]}, "run_times": {"this_property": ["Our DFT code, r²SCAN single point with electric field gradients (11 atoms, 1,296 k-points): 28 s on 16 vCPUs (Intel Xeon).", "Our DFT code, r²SCAN single point with electric field gradients (11 atoms, 588 k-points): 47 s on 4 vCPUs (Intel Xeon).", "Our DFT code, r²SCAN single point (11 atoms, 588 k-points): 70 s on 4 vCPUs (Intel Xeon).", "Together these used 15 vCPU-minutes."]}}